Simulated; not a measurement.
{"formula": "SrAgSb", "space_group": "P6_3/mmc", "property": "refractive index and optical absorption", "method": {"name": "r²SCAN+rVV10 by independent particles, moved to HSE06's gap, without excitons, local fields, phonons or spin–orbit coupling", "program": "dft", "known_error": "In our tests on 54 crystals with direct gaps over 1.2 eV, it missed the refractive index measured below the gap by 3% on average, while Abbe numbers were about a quarter too high, and absorption near the edge was often only half the measured."}, "notes": ["If p, d or f levels of Sb form a band edge, spin–orbit coupling mixes them, which can shrink the spread between polarisations.", "The onsets share the error of HSE06's gap. In our tests on 80 compounds of Cu or Ag, HSE06 missed the measured gap by 0.35 eV on average, and was usually too narrow.", "The remaining notes are on the crystal's structure and ground state.", "With spin–orbit coupling a gap in r²SCAN+rVV10 is usually too narrow, so it needn't be nearer the real one than the gap without."], "caution": "Some of these results are doubtful; see the notes after them.", "structure": {"cell": {"a": 4.762, "c": 8.557}, "sites": [["Sr", "2a", 0, 0, 0], ["Ag", "2c", "1/3", "2/3", 0.25], ["Sb", "2d", "1/3", "2/3", 0.75]], "relaxed_in": "r²SCAN+rVV10", "starting_structure": "a calculated one from the Open Quantum Materials Database"}, "values": {"refractive_index_at_long_wavelengths": 3.49, "electronic_permittivity": 12.2, "refractive_index_at_589_nm": 4.45, "refractive_index_at_589_nm_by_polarisation": {"across c": 4.54, "along c": 4.31}, "birefringence_at_long_wavelengths": 0.534, "birefringence_at_589_nm": 0.23, "abbe_number": null, "onset_of_direct_absorption_at_1_per_μm_eV": 1.02, "onset_above_band_gap_eV": 0.59, "onset_of_direct_absorption_at_10_per_μm_eV": 1.92, "direct_absorption_at_589_nm_per_μm": 14, "efficiency_of_an_ideal_solar_cell_0.5_μm_thick_by_direct_absorption_percent": 7.7}, "ground_state": {"method": "r²SCAN+rVV10", "program": "dft", "energy_above_hull_meV_per_atom": 0, "magnetic_order": "none"}, "notes_on_the_results": {"notes": ["Every transition is moved up by 0.27 eV, which makes the least direct gap 0.96 eV, as in HSE06. The band gap in HSE06 is 0.44 eV, and without phonons nothing is absorbed between the two.", "The transition across r²SCAN+rVV10's least direct gap, at Γ, is allowed: its Kane energy 2|p|²/m is 4.42 eV, as a mean over polarisations (6.6 across c and 0.00 along c). Several states lie at each end, and the Kane energy is summed over those at one end.", "Some polarisation reaches 1 per μm at 1.00 eV, and at 2.17 eV all of them do, a spread of 1.17 eV. By axis, it is first reached at 1.00 eV across c and 2.17 eV along c.", "Up to 8 eV, the mean ε₂, smoothed by 0.1 eV, has a peak of 30 at 2.6 eV.", "Light of 589 nm lies above the direct gap, so the index there is the real part of a complex one, which we haven't tested and which can change fast with the wavelength. The mean index rises by 1.4326 from 656 to 486 nm, for an Abbe number of 2.4, which doesn't count, since the crystal absorbs at or near those wavelengths.", "Sunlight (AM1.5G) offers 66.8 mA/cm² above the band gap of 0.44 eV, of which a film 500 nm thick on a mirror, with no reflection at its front, absorbs 46.6 by direct transitions. With only the radiative loss of a perfect absorber with that gap, a film's efficiency would be 7.7%. With so indirect a gap a real film also absorbs with a phonon's help, as silicon does, and could be far more efficient.", "Spin–orbit coupling, which is left out, narrows the least direct gap by 0.18 eV, and may move the onsets by as much. A solar cell's efficiency could be far from this one.", "The remaining notes are on the crystal's structure and ground state.", "The crystal's relaxation began in space group Pnma with 12 atoms in the primitive cell, and ended within 0.03 Å of the higher symmetry of space group P6_3/mmc.", "Learned potentials relaxed some other structures of this formula and put them higher, and DFT didn't calculate them, so one may still be lower.", "In r²SCAN+rVV10, a gap as narrow as this crystal's is often half the real one, or less."]}, "run_times": {"this_property": ["HSE06 single point (6 atoms, 144 k-points): 19 s on 16 vCPUs (AMD EPYC).", "HSE06 single point with band energies (6 atoms, 144 k-points, bands at 3 k-points): 30 s on 16 vCPUs (AMD EPYC).", "r²SCAN+rVV10 single point with independent-particle optics (6 atoms, 256 k-points, 85 bands, k·p interpolation between the k-points): 50 s on 4 vCPUs (AMD EPYC).", "r²SCAN+rVV10 single point with independent-particle optics (6 atoms, 256 k-points, 1 k-point for the optics, 20 empty bands): 11 s on 4 vCPUs (AMD EPYC).", "Together these used 17 vCPU-minutes."]}}